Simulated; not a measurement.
{"formula": "Pd0.746Cu0.254", "space_group": "Fm-3m", "property": "random alloy", "of": {"alloy": "Pd1-xCux", "x": 0.254}, "method": {"name": "r²SCAN on a special quasirandom cell of 63 atoms, at 0 K and without the entropy of mixing", "program": "The DFT code, and icet 4.0 for the arrangement", "known_error": "In our tests on eight alloys of two metals, the mixing energy missed the measured or fitted one by 17 meV per atom on average, and by 48 in Cu–Au."}, "notes": ["The cell's spins were started in the ferromagnetic order that was found for Pd. No other start was tried, so a lower state may exist, and a real alloy's spins may be disordered. The mixing energy is taken from each end member's own lowest state, which for Cu has no moments.", "The distances are means over each shared site's 12 nearest atoms.", "The formation energy is relative to fcc Pd (ferromagnetic in r²SCAN, unlike the real metal; the moments lower it by about 10 meV per atom) and fcc Cu.", "Our list of phases has no other structure of this formula, so none was compared."], "structure": {"cell": {"a": 3.838}, "sites": [[{"Pd": 0.746, "Cu": 0.254}, "4a", 0, 0, 0]], "relaxed_in": "r²SCAN", "starting_structure": "one between the relaxed Pd and Cu, both begun in the structure of Pd, which is a measured one from the Crystallography Open Database"}, "values": {"mixing_energy_meV_per_atom": -46.3, "interaction_parameter_eV_per_shared_site": -0.244, "formation_energy_eV_per_atom": -0.046, "net_spin_moment_μB_per_atom": 0.0, "density_g_per_cm3": 11.22, "volume_Å3_per_atom": 14.14, "volume_above_vegards_law_percent": 0.9, "mean_nearest_neighbour_distances_Å": {"Pd–Pd": 2.74, "Pd–Cu": 2.69, "Cu–Cu": 2.68}}, "ground_state": {"method": "r²SCAN", "program": "dft", "energy_above_hull_meV_per_atom": 17}, "notes_on_the_results": {"notes": ["Among measured and predicted phases the hull is of PdCu (Pm-3m) and Pd in its lowest form, and lies 63 meV per atom below the end members in this structure, from which the mixing energy is taken.", "The mixing energy takes the end members on the cell's own k-points, and would be −46.3 meV per atom with them on their usual meshes. In our tests on small cells of metals, the k-points left errors of up to 4 meV per atom in the mixing energy.", "The cell ended with next to no moment.", "The structure is the supercell's average, in Pd's symmetry, and the atoms lie up to 0.15 Å from its sites. A learned potential took the relaxation's first steps, and DFT finished it."]}, "run_times": {"this_property": ["r²SCAN single point, 14 runs: from 1 s (1 atom, 15×15×15 k-mesh, light settings) to 2.9 min (1 atom, 7,560 k-points, spin-polarised) on 4 vCPUs, summing to 4.8 min.", "r²SCAN single point (63 atoms, 120 k-points): 66 min on 16 vCPUs (AMD EPYC).", "r²SCAN relaxation, 5 runs (1 atom): from 3 s (20×20×20 k-mesh, 4 steps) to 19 s (24×24×24 k-mesh, spin-polarised, 4 steps) on 4 vCPUs, summing to 49 s.", "r²SCAN relaxation, 2 runs (63 atoms, 48 k-points, spin-polarised, 4 steps): 3.2 to 5.1 h each on 16 vCPUs (AMD EPYC).", "r²SCAN single point with band energies, 2 runs (1 atom): 2 s (16×16×16 k-mesh, bands at 515 k-points) and 10 s (24×24×24 k-mesh, bands at 413 k-points, spin-polarised) on 4 vCPUs.", "The learned potential PET-MAD, first guess at the structure, which DFT may not use (1 atom): 14 s on 4 vCPUs (Intel Xeon).", "The learned potential PET-OMat, relaxations of the shaken end members, with the choice of their supercell (63 atoms): 34 s on 4 vCPUs (Intel Xeon).", "icet and the learned potential PET-OMat, search for a special quasirandom structure, and its relaxation to start DFT from (63 atoms): 31 s on 4 vCPUs (Intel Xeon).", "Together these used 151 vCPU-hours.", "Its runs, timed or not, include those on its pure end members."]}}